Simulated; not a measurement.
{"material": "amorphous SiO₂/largely crystalline HfO₂ with an oxide layer of 75% Ta and 25% Nb", "family": "dipole layers between amorphous silica and largely crystalline hafnia", "design": {"dopant": "Ta", "codopant": "Nb", "share": 25}, "added_cations_1e14_per_cm2": {"Nb": 1.81, "Ta": 5.44}, "method": "Learned potentials made this structure. NEP89 quenched the two films, and PET-MAD relaxed them, and then, with every mass set to 25 u, melted the middle of the stack at 5000 K, held it at 3200 K for 4.5 ps, cooled it to 1400 K in 9 ps and then to 100 K, and relaxed it. r²SCAN at 500 eV (PAW, Γ point, dipole correction) then relaxed it for up to 12 steps, towards 0.12 eV/Å. Atoms tagged 0 stayed where the potentials put them, and those tagged 2 moved as one body. The undoped stacks' and crystalline oxides' values were calculated beforehand in the DFT code, with the same PAW files. A threshold shift is the vacuum step of a blank, which is the same stack with a layer of HfO₂, less this stack's.", "check_against_measurements": "This method missed its check: for six elements, differences between mean shifts were 0.32 V off, where 0.25 was allowed and predicting no change gives 0.44. That supports a large change's direction, and not its size. The other quantities are unchecked. No measured shift was compared for Nb.", "limits": "There is no silicon channel, gate metal or fixed charge, and the layer was put at the interface by hand. The potentials have no explicit long-range electrostatics. PET-MAD's energies favour large dipoles more than r²SCAN's do, so it probably exaggerates differences between layers. The slab's free faces can set its gap. The melt's height is fixed by an assumed volume for each oxide, which the added thickness mostly repeats.", "note": "This is one small glass. Its step scatters from glass to glass by 0.6 to 1.2 V, depending on the layer, so only the mean of many is a prediction. A state's shares are as the DFT code divides it among the atoms, and another division would give other shares.", "zero_of_the_shifts": "The blank only adds HfO₂ to HfO₂, which should shift nothing, yet its vacuum step lies 0.26 ± 0.05 V from that of the stack with no layer, for an unknown cause. So the zero of these shifts is unsure by about that much, and those from the blank were mostly more negative than the measured ones. This layer's mean shift is negative from the blank and positive from the stack with no layer, so the calculation doesn't show which way it moves a threshold.", "threshold_shift_of_all_cells_V": {"mean": -0.196, "standard_error": 0.076, "cells": 127, "mean_from_the_stack_with_no_layer": 0.067}, "r2SCAN": {"vacuum_step_hafnia_less_silica_eV": -1.544, "slab_gap_eV": 3.477, "highest_filled_state_shares": {"O": 0.96, "Si": 0.01, "Hf": 0.02, "Nb": 0.0, "Ta": 0.01}, "lowest_empty_state_shares": {"O": 0.34, "Si": 0.0, "Hf": 0.06, "Nb": 0.55, "Ta": 0.05}, "threshold_shift_V": -0.38, "largest_force_left_eV_per_angstrom": 0.096, "dopants": {"Nb": {"effective_coordination_number": 5.23, "oxygen_bond_angstrom": 1.97, "share_of_its_oxygens_on_Si": 0.08, "share_of_its_oxygens_on_Hf": 0.83}, "Ta": {"effective_coordination_number": 5.15, "oxygen_bond_angstrom": 1.956, "share_of_its_oxygens_on_Si": 0.08, "share_of_its_oxygens_on_Hf": 0.69}}, "Si_O_Si_bridges": 46, "oxygens_on_one_Si": 4, "O_O_bonds": 0}, "structure_from_the_learned_potentials": {"cell_angstrom": [10.5, 10.5, 30.0], "elements": "O O O O O Si O Si O O O O Si O Si O Si O Si O O O O Si O Si Si Si O Si O O O Si O Si Si O Si Si O O Si O O Si O Si O O O O O O O Si Si O O O O Si O O O O O O Si O O Si O O O O Hf O Hf Hf Hf Hf O O O O O O O Hf O O O O O O Hf O Hf Hf O O O O O O Hf O O O O Hf O Hf O O O Hf O Hf O O O O Hf O O O O O Hf Hf Hf O O Hf Hf O O Hf O Hf Hf Hf Nb Ta O O Ta O O O O O O O Ta Nb O O O O Ta O Ta O O O O O O Ta", "tags": "1110100010101001100111111110100100011111110100100011001110100000010000101121112222212122212111212212111121221121212122222211221222121111121121121111111111111111111111111111", "positions_angstrom": [[5.456, 0.866, 10.549], [2.139, 7.831, 10.012], [5.435, 7.151, 11.083], [7.817, 4.798, 8.099], [0.193, 4.069, 12.14], [1.522, 1.25, 6.348], [5.402, 3.393, 7.842], [4.64, 0.647, 6.479], [6.238, 0.568, 12.99], [2.52, 8.545, 5.528], [4.185, 4.392, 9.939], [1.077, 5.396, 6.829], [4.975, 10.346, 9.409], [9.558, 6.74, 8.06], [8.636, 4.002, 6.943], [9.616, 0.966, 9.515], [3.229, 9.344, 13.155], [3.071, 0.876, 6.234], [10.462, 2.067, 8.701], [2.425, 0.926, 17.219], [1.874, 8.788, 12.485], [7.658, 6.966, 9.738], [6.31, 6.415, 13.494], [9.983, 5.432, 11.641], [0.377, 1.605, 14.635], [1.101, 8.165, 11.222], [5.01, 1.187, 12.06], [1.106, 8.886, 6.245], [8.697, 5.696, 12.544], [4.436, 5.568, 5.847], [0.708, 10.421, 5.785], [0.718, 3.039, 9.761], [4.964, 9.688, 5.846], [10.241, 6.297, 6.641], [1.336, 2.779, 5.742], [7.61, 10.163, 12.635], [5.025, 6.738, 12.602], [8.71, 0.536, 11.869], [3.974, 4.005, 11.526], [10.047, 0.39, 10.987], [3.772, 0.195, 12.396], [9.472, 5.087, 10.143], [2.011, 4.146, 6.375], [0.032, 9.349, 10.831], [1.316, 8.785, 7.872], [4.153, 4.334, 8.327], [2.548, 3.276, 11.665], [5.995, 3.208, 6.318], [0.04, 7.7, 5.863], [4.352, 5.691, 7.468], [0.403, 6.767, 11.61], [8.03, 10.022, 14.173], [7.597, 3.036, 6.212], [9.241, 5.176, 5.973], [3.382, 9.992, 9.586], [1.023, 2.932, 11.339], [6.654, 8.002, 10.47], [9.753, 3.099, 7.684], [7.323, 8.847, 11.726], [5.626, 4.54, 5.453], [3.855, 8.33, 7.767], [4.02, 8.399, 6.137], [4.667, 7.1, 5.401], [5.421, 1.825, 5.714], [1.115, 1.322, 7.893], [6.01, 9.09, 9.44], [2.792, 3.655, 7.728], [5.012, 0.698, 8.063], [2.661, 8.774, 8.789], [3.067, 4.83, 5.333], [4.236, 8.065, 13.2], [8.626, 5.834, 9.028], [2.372, 8.33, 20.828], [5.695, 0.285, 21.011], [2.213, 1.999, 24.666], [3.932, 8.155, 19.029], [5.548, 6.908, 19.38], [2.381, 2.978, 20.72], [7.463, 8.397, 24.239], [2.212, 5.81, 23.144], [0.463, 8.398, 24.242], [0.463, 3.146, 24.241], [7.463, 6.924, 22.851], [7.525, 0.603, 19.277], [0.462, 9.648, 22.657], [7.642, 4.774, 15.393], [0.464, 1.675, 22.851], [5.714, 7.252, 24.665], [0.463, 4.398, 22.658], [9.267, 0.812, 15.563], [9.211, 9.691, 24.612], [3.945, 5.613, 19.024], [5.624, 8.321, 20.948], [7.328, 5.768, 19.269], [9.212, 1.999, 24.665], [6.611, 8.72, 18.765], [3.964, 8.396, 24.242], [7.462, 1.674, 22.851], [0.04, 7.902, 16.259], [5.712, 5.81, 23.143], [5.66, 3.011, 20.68], [3.917, 2.778, 18.556], [2.231, 5.532, 21.0], [0.352, 7.821, 19.58], [2.212, 7.25, 24.667], [6.217, 6.587, 17.305], [5.712, 0.561, 23.14], [9.213, 7.25, 24.666], [0.618, 5.417, 19.04], [9.071, 2.987, 20.478], [3.961, 4.396, 22.66], [0.558, 9.447, 20.623], [7.462, 9.647, 22.655], [0.539, 4.113, 20.523], [3.961, 9.646, 22.658], [8.487, 8.085, 20.418], [2.21, 9.692, 24.615], [2.212, 0.561, 23.142], [0.463, 6.924, 22.852], [9.213, 0.562, 23.14], [5.712, 2.001, 24.666], [5.712, 4.442, 24.617], [5.59, 9.288, 15.862], [9.262, 5.461, 20.969], [7.462, 3.146, 24.242], [3.963, 1.674, 22.852], [5.637, 1.303, 17.149], [3.962, 6.923, 22.855], [7.46, 4.397, 22.658], [2.21, 4.441, 24.618], [5.722, 1.568, 19.229], [9.213, 5.811, 23.142], [9.346, 6.519, 19.108], [0.554, 0.173, 19.062], [7.686, 7.717, 15.279], [9.457, 1.486, 19.117], [2.243, 1.488, 19.237], [9.212, 4.44, 24.614], [2.252, 0.278, 20.996], [2.18, 6.873, 19.185], [5.713, 9.692, 24.614], [7.424, 4.184, 20.553], [3.944, 4.231, 20.517], [3.963, 3.146, 24.242], [7.4, 9.522, 20.515], [4.252, 2.622, 16.538], [2.8, 9.96, 14.599], [7.794, 10.22, 16.648], [6.991, 8.494, 16.833], [0.656, 1.371, 11.678], [9.423, 1.774, 17.222], [5.328, 4.073, 16.45], [4.043, 0.289, 19.241], [9.006, 7.9, 17.545], [1.578, 7.295, 17.285], [4.937, 2.806, 12.12], [3.993, 9.398, 20.562], [1.885, 0.904, 15.439], [4.122, 5.373, 12.392], [0.628, 2.701, 19.051], [9.237, 0.084, 20.987], [9.926, 6.666, 14.822], [6.316, 0.582, 15.321], [6.988, 3.336, 18.554], [8.103, 6.176, 14.288], [8.938, 5.193, 17.539], [7.602, 1.9, 15.128], [5.62, 5.566, 21.03], [2.65, 2.717, 15.487], [0.291, 9.853, 15.862], [4.758, 1.565, 14.918], [7.142, 4.829, 17.284]]}, "structure_after_r2SCAN": {"cell_angstrom": [10.5, 10.5, 30.0], "elements": "O O O O O Si O Si O O O O Si O Si O Si O Si O O O O Si O Si Si Si O Si O O O Si O Si Si O Si Si O O Si O O Si O Si O O O O O O O Si Si O O O O Si O O O O O O Si O O Si O O O O Hf O Hf Hf Hf Hf O O O O O O O Hf O O O O O O Hf O Hf Hf O O O O O O Hf O O O O Hf O Hf O O O Hf O Hf O O O O Hf O O O O O Hf Hf Hf O O Hf Hf O O Hf O Hf Hf Hf Nb Ta O O Ta O O O O O O O Ta Nb O O O O Ta O Ta O O O O O O Ta", "tags": "1110100010101001100111111110100100011111110100100011001110100000010000101121112222212122212111212212111121221121212122222211221222121111121121121111111111111111111111111111", "positions_angstrom": [[5.448, 0.79, 10.588], [2.124, 7.815, 10.0], [5.401, 7.04, 11.066], [7.817, 4.798, 8.099], [0.235, 4.074, 12.136], [1.522, 1.25, 6.348], [5.402, 3.393, 7.842], [4.64, 0.647, 6.479], [6.203, 0.441, 13.049], [2.52, 8.545, 5.528], [4.184, 4.311, 9.945], [1.077, 5.396, 6.829], [4.971, 10.322, 9.402], [9.558, 6.74, 8.06], [8.636, 4.002, 6.943], [9.579, 0.985, 9.514], [3.187, 9.218, 13.157], [3.071, 0.876, 6.234], [10.462, 2.067, 8.701], [2.332, 0.582, 17.35], [1.825, 8.723, 12.471], [7.646, 6.953, 9.734], [6.237, 6.23, 13.477], [9.946, 5.402, 11.66], [0.245, 1.281, 14.732], [1.054, 8.143, 11.185], [4.996, 1.075, 12.104], [1.106, 8.886, 6.245], [8.68, 5.573, 12.616], [4.436, 5.568, 5.847], [0.708, 10.421, 5.785], [0.71, 3.028, 9.765], [4.964, 9.688, 5.846], [10.241, 6.297, 6.641], [1.336, 2.779, 5.742], [7.564, 10.038, 12.683], [4.971, 6.612, 12.577], [8.64, 0.414, 11.872], [3.957, 3.888, 11.521], [9.976, 0.364, 10.977], [3.757, 0.076, 12.439], [9.431, 5.067, 10.161], [2.011, 4.146, 6.375], [0.016, 9.344, 10.783], [1.316, 8.785, 7.872], [4.153, 4.334, 8.327], [2.543, 3.138, 11.644], [5.995, 3.208, 6.318], [0.04, 7.7, 5.863], [4.352, 5.691, 7.468], [0.313, 6.773, 11.595], [8.01, 9.804, 14.203], [7.597, 3.036, 6.212], [9.241, 5.176, 5.973], [3.37, 9.994, 9.583], [0.999, 2.891, 11.341], [6.605, 7.936, 10.478], [9.753, 3.099, 7.684], [7.244, 8.739, 11.767], [5.626, 4.54, 5.453], [3.855, 8.33, 7.767], [4.02, 8.399, 6.137], [4.667, 7.1, 5.401], [5.421, 1.825, 5.714], [1.115, 1.322, 7.893], [5.968, 9.035, 9.452], [2.792, 3.655, 7.728], [5.012, 0.698, 8.063], [2.661, 8.774, 8.789], [3.067, 4.83, 5.333], [4.187, 7.935, 13.187], [8.626, 5.834, 9.028], [2.21, 7.913, 20.961], [5.531, -0.14, 21.143], [2.044, 1.546, 24.804], [3.775, 7.769, 19.157], [5.392, 6.517, 19.502], [2.222, 2.561, 20.864], [7.294, 7.943, 24.377], [2.042, 5.357, 23.282], [0.293, 7.944, 24.38], [0.294, 2.693, 24.379], [7.294, 6.47, 22.989], [7.364, 0.223, 19.413], [0.293, 9.195, 22.795], [7.452, 4.533, 15.466], [0.294, 1.222, 22.99], [5.544, 6.798, 24.803], [0.294, 3.945, 22.797], [9.127, 0.521, 15.655], [9.041, 9.237, 24.75], [3.782, 5.233, 19.177], [5.463, 7.903, 21.08], [7.168, 5.385, 19.38], [9.042, 1.546, 24.803], [6.42, 8.386, 18.877], [3.794, 7.943, 24.38], [7.292, 1.221, 22.989], [-0.087, 7.604, 16.415], [5.543, 5.357, 23.281], [5.506, 2.594, 20.828], [3.765, 2.415, 18.726], [2.063, 5.11, 21.14], [0.167, 7.402, 19.768], [2.043, 6.797, 24.806], [6.088, 6.253, 17.422], [5.542, 0.108, 23.279], [9.043, 6.796, 24.805], [0.46, 5.005, 19.178], [8.896, 2.58, 20.597], [3.791, 3.943, 22.798], [0.403, 9.044, 20.761], [7.293, 9.194, 22.793], [0.369, 3.701, 20.658], [3.791, 9.193, 22.796], [8.271, 7.659, 20.512], [2.041, 9.238, 24.754], [2.042, 0.108, 23.28], [0.294, 6.471, 22.99], [9.043, 0.108, 23.278], [5.543, 1.547, 24.804], [5.542, 3.989, 24.756], [5.468, 9.006, 15.955], [9.09, 5.049, 21.09], [7.293, 2.693, 24.38], [3.793, 1.221, 22.99], [5.466, 0.955, 17.283], [3.793, 6.47, 22.993], [7.291, 3.944, 22.796], [2.04, 3.988, 24.756], [5.561, 1.18, 19.367], [9.043, 5.358, 23.28], [9.189, 6.11, 19.222], [0.396, -0.234, 19.192], [7.515, 7.441, 15.361], [9.301, 1.084, 19.239], [2.087, 1.088, 19.376], [9.043, 3.986, 24.753], [2.091, -0.148, 21.131], [2.009, 6.472, 19.348], [5.544, 9.239, 24.753], [7.253, 3.789, 20.669], [3.784, 3.816, 20.648], [3.793, 2.693, 24.381], [7.233, 9.119, 20.642], [4.06, 2.298, 16.69], [2.74, 9.76, 14.63], [7.699, 9.867, 16.743], [6.853, 8.179, 16.944], [0.554, 1.358, 11.696], [9.286, 1.413, 17.356], [5.138, 3.748, 16.616], [3.888, -0.094, 19.386], [8.863, 7.538, 17.671], [1.39, 6.944, 17.462], [4.911, 2.699, 12.163], [3.836, 8.991, 20.689], [1.719, 0.551, 15.572], [4.054, 5.261, 12.382], [0.468, 2.291, 19.201], [9.065, -0.353, 21.119], [9.774, 6.401, 14.978], [6.153, 0.318, 15.483], [6.818, 2.98, 18.676], [7.978, 5.925, 14.36], [8.789, 4.804, 17.644], [7.459, 1.617, 15.317], [5.47, 5.152, 21.153], [2.469, 2.393, 15.656], [0.206, 9.573, 16.028], [4.648, 1.334, 15.042], [6.988, 4.484, 17.377]]}, "run_times": ["melt and quench of 2 cells with the learned potential PET-MAD, 64 runs (172 atoms): 3,466 to 6,627 s each on 4 vCPUs (AMD EPYC, Intel Xeon).", "r²SCAN relaxation, 128 runs (172 atoms): 137 to 808 s each on 16 vCPUs (AMD EPYC, Intel Xeon).", "HSE06 single point, 4 runs (172 atoms): 474 to 618 s each on 16 vCPUs (AMD EPYC)."]}